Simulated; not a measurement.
{"series": "Ions by the loss of Et from BEtX, in the gas", "what_changes": "the ligand X", "about": "These values are gathered from the members' own records, and the series may have further members that aren't given here. A pair of members is compared in the methods that have both. The methods disagree on it if two put it in opposite orders, each by more than any stated margin, and it's otherwise too close to tell if one is within that margin. Signs are counted likewise. A percentage is null where the mean size is within the margin. Agreement between methods doesn't show that they're right.", "quantities": [{"quantity": "the threshold at 0 K of dissociative attachment, with the electron on what is lost, in eV", "methods_and_checks": ["A threshold is the least energy that an electron has to bring for the parts at rest, with no barrier or resonance calculated, and a negative one means that the step gives out energy. Single points in PySCF, in a triple-zeta basis with diffuse functions (quadruple zeta for CCSD(T)), on ωB97X-D3(BJ) structures, with a shared spin–orbit shift and, unless the value is vertical, zero-point energy. A member may never have been made. Each ion has the lowest form that any start reached. Other isomers weren't searched for, and may lie lower. Thresholds of attachment aren't checked against measurements."], "members": [{"member": "e⁻ + BHEt → BH + C2H5⁻ (X = H)", "ωB97M-V": 3.64, "PBE0-D3(BJ)": 4.1, "r²SCAN-D4": 4.16, "B2GP-PLYP-D3(BJ)": 3.83, "CCSD(T)": 3.52}, {"member": "e⁻ + BMeEt → BMe + C2H5⁻ (X = Me)", "ωB97M-V": 3.2, "PBE0-D3(BJ)": 3.66, "r²SCAN-D4": 3.68, "B2GP-PLYP-D3(BJ)": 3.43, "CCSD(T)": 3.14}, {"member": "e⁻ + BEt2 → BEt + C2H5⁻ (X = Et)", "ωB97M-V": 3.25, "PBE0-D3(BJ)": 3.7, "r²SCAN-D4": 3.72, "B2GP-PLYP-D3(BJ)": 3.45, "CCSD(T)": 3.19}, {"member": "e⁻ + BEtCl → BCl + C2H5⁻ (X = Cl)", "ωB97M-V": 2.78, "PBE0-D3(BJ)": 3.25, "r²SCAN-D4": 3.25, "B2GP-PLYP-D3(BJ)": 3.02, "CCSD(T)": 2.7}], "agreement": {"margin": 0.05, "all methods": {"on_each_member's_sign": {"agree": 4, "disagree": 0}, "on_each_pair's_order": {"agree": 5, "disagree": 0, "too_close_to_tell": 1}}, "PBE0-D3(BJ) against ωB97M-V": {"on_each_member's_sign": {"agree": 4, "disagree": 0}, "on_each_pair's_order": {"agree": 5, "disagree": 0, "too_close_to_tell": 1}, "mean_difference": 0.46, "mean_absolute_difference_as_percent_of_the_mean_size": 14.3, "mean_absolute_difference_in_changes_between_members_as_percent_of_their_mean_size": 2.3}, "r²SCAN-D4 against ωB97M-V": {"on_each_member's_sign": {"agree": 4, "disagree": 0}, "on_each_pair's_order": {"agree": 5, "disagree": 0, "too_close_to_tell": 1}, "mean_difference": 0.485, "mean_absolute_difference_as_percent_of_the_mean_size": 15.1, "mean_absolute_difference_in_changes_between_members_as_percent_of_their_mean_size": 6.1}, "B2GP-PLYP-D3(BJ) against ωB97M-V": {"on_each_member's_sign": {"agree": 4, "disagree": 0}, "on_each_pair's_order": {"agree": 5, "disagree": 0, "too_close_to_tell": 1}, "mean_difference": 0.215, "mean_absolute_difference_as_percent_of_the_mean_size": 6.7, "mean_absolute_difference_in_changes_between_members_as_percent_of_their_mean_size": 6.8}, "CCSD(T) against ωB97M-V": {"on_each_member's_sign": {"agree": 4, "disagree": 0}, "on_each_pair's_order": {"agree": 5, "disagree": 0, "too_close_to_tell": 1}, "mean_difference": -0.08, "mean_absolute_difference_as_percent_of_the_mean_size": 2.5, "mean_absolute_difference_in_changes_between_members_as_percent_of_their_mean_size": 7.6}}}, {"quantity": "the threshold at 0 K of dissociative ionisation, in eV", "methods_and_checks": ["A threshold is the least energy that an electron has to bring for the parts at rest, with no barrier or resonance calculated, and a negative one means that the step gives out energy. Single points in PySCF, in a triple-zeta basis with diffuse functions (quadruple zeta for CCSD(T)), on ωB97X-D3(BJ) structures, with a shared spin–orbit shift and, unless the value is vertical, zero-point energy. A member may never have been made. Each ion has the lowest form that any start reached. Other isomers weren't searched for, and may lie lower. The check that follows covers only the members that are marked as within it. On 16 measured thresholds of dissociative ionisation (of halomethanes, three hydrides and three carbonyls), ωB97M-V is off by a mean of 0.25 eV (2.1%), which passes the limit of 3% that was set beforehand, as do its trends."], "members": [{"member": "e⁻ + BHEt → BH⁺ + C2H5 + 2 e⁻ (X = H)", "ωB97M-V": 13.14, "PBE0-D3(BJ)": 13.24, "r²SCAN-D4": 13.09, "B2GP-PLYP-D3(BJ)": 13.01, "CCSD(T)": 13.08}, {"member": "e⁻ + BMeEt → BMe⁺ + C2H5 + 2 e⁻ (X = Me)", "ωB97M-V": 11.75, "PBE0-D3(BJ)": 11.8, "B2GP-PLYP-D3(BJ)": 11.69, "CCSD(T)": 11.78}, {"member": "e⁻ + BEt2 → BEt⁺ (rearranged) + C2H5 + 2 e⁻ (X = Et)", "note": "BEt⁺ has 1 new B–C contact at a bonding distance (1.81 Å). So this value isn't comparable with an intact ion's."}, {"member": "e⁻ + BEtCl → BCl⁺ + C2H5 + 2 e⁻ (X = Cl)", "ωB97M-V": 12.47, "PBE0-D3(BJ)": 12.56, "r²SCAN-D4": 12.36, "B2GP-PLYP-D3(BJ)": 12.42, "CCSD(T)": 12.47}]}, {"quantity": "the threshold at 0 K of dissociative attachment, with the electron on what remains, in eV", "methods_and_checks": ["A threshold is the least energy that an electron has to bring for the parts at rest, with no barrier or resonance calculated, and a negative one means that the step gives out energy. Single points in PySCF, in a triple-zeta basis with diffuse functions (quadruple zeta for CCSD(T)), on ωB97X-D3(BJ) structures, with a shared spin–orbit shift and, unless the value is vertical, zero-point energy. A member may never have been made. Each ion has the lowest form that any start reached. Other isomers weren't searched for, and may lie lower. Thresholds of attachment aren't checked against measurements."], "members": [{"member": "e⁻ + BHEt → BH⁻ + C2H5 (X = H)", "ωB97M-V": 3.26, "PBE0-D3(BJ)": 3.32, "r²SCAN-D4": 3.2, "B2GP-PLYP-D3(BJ)": 3.35, "CCSD(T)": 3.19}, {"member": "e⁻ + BEtCl → BCl⁻ + C2H5 (X = Cl)", "ωB97M-V": 2.66, "PBE0-D3(BJ)": 2.74, "r²SCAN-D4": 2.61, "B2GP-PLYP-D3(BJ)": 2.75, "CCSD(T)": 2.6}], "agreement": {"margin": 0.05, "all methods": {"on_each_member's_sign": {"agree": 2, "disagree": 0}, "on_each_pair's_order": {"agree": 1, "disagree": 0}}, "PBE0-D3(BJ) against ωB97M-V": {"on_each_member's_sign": {"agree": 2, "disagree": 0}, "on_each_pair's_order": {"agree": 1, "disagree": 0}, "mean_difference": 0.07, "mean_absolute_difference_as_percent_of_the_mean_size": 2.4, "mean_absolute_difference_in_changes_between_members_as_percent_of_their_mean_size": 3.3}, "r²SCAN-D4 against ωB97M-V": {"on_each_member's_sign": {"agree": 2, "disagree": 0}, "on_each_pair's_order": {"agree": 1, "disagree": 0}, "mean_difference": -0.055, "mean_absolute_difference_as_percent_of_the_mean_size": 1.9, "mean_absolute_difference_in_changes_between_members_as_percent_of_their_mean_size": 1.7}, "B2GP-PLYP-D3(BJ) against ωB97M-V": {"on_each_member's_sign": {"agree": 2, "disagree": 0}, "on_each_pair's_order": {"agree": 1, "disagree": 0}, "mean_difference": 0.09, "mean_absolute_difference_as_percent_of_the_mean_size": 3.0, "mean_absolute_difference_in_changes_between_members_as_percent_of_their_mean_size": 0.0}, "CCSD(T) against ωB97M-V": {"on_each_member's_sign": {"agree": 2, "disagree": 0}, "on_each_pair's_order": {"agree": 1, "disagree": 0}, "mean_difference": -0.065, "mean_absolute_difference_as_percent_of_the_mean_size": 2.2, "mean_absolute_difference_in_changes_between_members_as_percent_of_their_mean_size": 1.7}}}]}